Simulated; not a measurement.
{"formula": "Zn5Se4S", "space_group": "P3m1", "property": "Seebeck coefficient against doping and temperature", "of": {"carriers": "electrons"}, "method": {"name": "Boltzmann equation at a constant relaxation time, on r²SCAN's bands with spin–orbit coupling", "program": "The DFT code and BoltzTraP2 26.3.1", "known_error": "In our only tests with gaps over 1 eV in r²SCAN, on three oxides and TiCoSb, whose gaps reach 2.2 eV, it fell short of all 14 measured coefficients, typically by a third. Our checks add no k-points between the lines that a note describes, so a value can occasionally be off by several times what they show, above all where many bands cross near an edge, as in a supercell."}, "notes": ["Each mass is that of one parabolic band with as many electrons and the same conductivity or Seebeck coefficient.", "The values without an axis are for grains of all orientations side by side.", "While one sign of carrier conducts, the coefficient depends on how the relaxation time changes with energy, and not on its length. The second set of values has scattering in proportion to the density of states, which in doped crystals missed measurements by more, nearly always falling short, and sometimes had the wrong sign.", "The highest power factor is sought among the dopings of 10¹⁷ to 10²¹ per cm³ that give the coefficient the carriers' own sign, and leave the Fermi level within 0.5 eV of the gap.", "Doping only moves the Fermi level in the static crystal's bands, which is crude at 10²¹ per cm³. Phonon drag and polarons are left out, and whether the crystal can be so doped or so heated isn't calculated.", "The remaining notes are on the crystal's structure and ground state.", "The gap in r²SCAN is typically 20 to 30% too narrow, by our tests."], "caution": "Some of these results are doubtful; see the notes after them.", "values": {"net_doping_per_cm3": [1e+18, 1e+19, 1e+20, 1e+21], "seebeck_coefficient_microvolt_per_K": {"300 K": [-252, -90, -27, null], "600 K": [-337, -153, -52, null], "900 K": [-390, -201, -74, null]}, "seebeck_coefficient_with_scattering_by_density_of_states_microvolt_per_K": {"300 K": [-206, -56, -9, null], "600 K": [-286, -107, -18, null], "900 K": [-335, -148, -28, null]}, "seebeck_coefficient_by_axis_microvolt_per_K": {"a": {"300 K": [-253, -94, -25, null], "600 K": [-343, -162, -49, null], "900 K": [-399, -210, -74, null]}, "c": {"300 K": [-250, -84, -33, null], "600 K": [-324, -135, -58, null], "900 K": [-371, -181, -76, null]}}, "conductivity_over_relaxation_time_1e18_per_ohm_m_s": {"300 K": [0.18, 1.6, 10, null], "600 K": [0.16, 1.5, 10, null], "900 K": [0.14, 1.4, 10, null]}, "conductivity_over_relaxation_time_by_axis_1e18_per_ohm_m_s": {"a": {"300 K": [0.17, 1.6, 12, null], "600 K": [0.16, 1.5, 12, null], "900 K": [0.15, 1.4, 11, null]}, "c": {"300 K": [0.19, 1.7, 7.9, null], "600 K": [0.17, 1.5, 7.8, null], "900 K": [0.14, 1.2, 7.6, null]}}, "undoped_seebeck_coefficient_microvolt_per_K": {"900 K": -768}, "undoped_seebeck_coefficient_with_scattering_by_density_of_states_microvolt_per_K": {"900 K": -1009}, "undoped_seebeck_coefficient_by_axis_microvolt_per_K": {"a": {"900 K": -659}, "c": {"900 K": -1051}}, "undoped_conductivity_over_relaxation_time_1e18_per_ohm_m_s": {"900 K": 4.4e-05}, "undoped_conductivity_over_relaxation_time_by_axis_1e18_per_ohm_m_s": {"a": {"900 K": 4.8e-05}, "c": {"900 K": 3.7e-05}}, "undoped_carriers_of_each_sign_per_cm3": {"900 K": 260000000000000.0}, "fermi_level_above_the_conduction_band_bottom_eV": {"300 K": [0.0, 0.1, 0.43, null], "600 K": [-0.07, 0.08, 0.42, null], "900 K": [-0.16, 0.04, 0.4, null]}, "conductivity_mass_in_electron_masses": {"300 K": [0.16, 0.17, 0.27, null], "600 K": [0.17, 0.19, 0.27, null], "900 K": [0.19, 0.21, 0.28, null]}, "seebeck_mass_in_electron_masses": {"300 K": [0.15, 0.15, 0.19, null], "600 K": [0.15, 0.15, 0.19, null], "900 K": [0.15, 0.15, 0.18, null]}, "highest_power_factor_over_relaxation_time_1e10_W_per_m_K2_s": {"300 K": 1.5, "600 K": 3.5, "900 K": 5.9}, "doping_at_that_power_factor_per_cm3": {"300 K": 5e+18, "600 K": 1e+19, "900 K": 2e+19}, "seebeck_coefficient_at_that_power_factor_microvolt_per_K": {"300 K": -137, "600 K": -156, "900 K": -147}, "gap_of_these_bands_eV": 1.8}, "structure": {"cell": {"a": 3.962, "c": 32.532}, "sites": [["Zn", "1a", 0, 0, 0], ["Zn", "1a", 0, 0, 0.1954], ["Zn", "1a", 0, 0, 0.3905], ["Zn", "1a", 0, 0, 0.5936], ["Zn", "1a", 0, 0, 0.7967], ["Zn", "1b", "1/3", "2/3", 0.0934], ["Zn", "1b", "1/3", "2/3", 0.2888], ["Zn", "1b", "1/3", "2/3", 0.4921], ["Zn", "1b", "1/3", "2/3", 0.6952], ["Zn", "1b", "1/3", "2/3", 0.8982], ["Se", "1a", 0, 0, 0.1197], ["Se", "1a", 0, 0, 0.3151], ["Se", "1a", 0, 0, 0.5182], ["Se", "1a", 0, 0, 0.7213], ["Se", "1a", 0, 0, 0.9243], ["Se", "1b", "1/3", "2/3", 0.4166], ["Se", "1b", "1/3", "2/3", 0.6197], ["Se", "1b", "1/3", "2/3", 0.8228], ["S", "1b", "1/3", "2/3", 0.0215], ["S", "1b", "1/3", "2/3", 0.2169]], "relaxed_in": "r²SCAN", "starting_structure": "a calculated one from the Alexandria database"}, "ground_state": {"method": "r²SCAN", "program": "dft", "energy_above_hull_meV_per_atom": 12, "magnetic_order": "none"}, "notes_on_the_results": {"notes": ["The bands have a gap of 1.80 eV, against a gap of 1.92 eV without spin–orbit coupling.", "The sums count the calculated bands' states within 1.2 eV of the band edges, with BoltzTraP2's limit on the Fermi function's argument (fd._FD_XMAX) set to 60. For the second set, our script finds the mean squared velocity at each energy in bins of 0.005 meV, on up to eight randomly shifted k-meshes.", "BoltzTraP2 interpolated the bands from 209 k-points that symmetry leaves distinct, and misses further points near the edges by about 1 meV. The crystal's lattice planes lie up to 32.5 Å apart, so each k-point near a band edge was put on a line of 16 across the zone, at right angles to those planes. As a check, the sums were repeated with lines of half as many, and with a Fourier series that is smoother from one line to the next, each time with other random shifts. That changes the given tables of Seebeck coefficients and conductivities by 2% or less, with a coefficient's size taken as at least 86 μV/K and at most 500.", "The undoped values hang on the gap, and the coefficient above all on the assumption that electrons and holes have the same relaxation time. At 900 K they hold only for a perfect crystal, since a real one's defects can outnumber so few carriers. At 300 and 600 K so few carriers cross the gap that they aren't given.", "A null Seebeck coefficient at one doping is where the Fermi level would lie over 0.5 eV beyond the gap, which wasn't calculated."]}, "run_times": {"this_property": ["r²SCAN+SOC single point with band energies, 3 runs (20 atoms, 36 k-points): from 28 s (bands at 13 k-points) to 79 s (bands at 19 k-points) on 16 vCPUs, summing to 2.6 min.", "r²SCAN+SOC single point with band energies, 2 runs (20 atoms, 36 k-points): 2.3 min (bands at 86 k-points) and 4.2 min (bands at 87 k-points) on 16 vCPUs (Intel Xeon).", "BoltzTraP2, band interpolation and Boltzmann transport, 3 runs (20 atoms, 48 bands): from 34 s (113 irreducible k-points) to 2.3 min (209 irreducible k-points) on 4 vCPUs (AMD EPYC), summing to 5.0 min.", "Together these used 2.8 vCPU-hours."]}}